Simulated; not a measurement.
{"formula": "V8Al4C3N", "space_group": "P-3m1", "property": "electric field gradients and quadrupole couplings", "method": {"name": "r²SCAN", "program": "dft", "known_error": "In our tests on 74 crystals, 83 quadrupole couplings of various elements lay typically 10% from the measured ones, and within 25% four times in five, though small ones can be far off."}, "notes": ["The gradients are for atoms at rest. Vzz is the tensor's principal value of largest size. A coupling is the size of eQVzz/h, for the isotope's tabulated quadrupole moment Q (Stone, IAEA, INDC(NDS)-0833, 2021). A site's number counts its element's sites in the structure's order."], "caution": "Some of these results are doubtful; see the notes after them.", "values": {"sites": {"V1": {"Vzz_1e21_V_per_m2": 1.76, "asymmetry": 0.0, "isotope": "51V", "quadrupole_coupling_size_MHz": 2.22, "highest_NQR_line_MHz": 0.475}, "V2": {"Vzz_1e21_V_per_m2": 1.74, "asymmetry": 0.0, "isotope": "51V", "quadrupole_coupling_size_MHz": 2.19, "highest_NQR_line_MHz": 0.469}, "V3": {"Vzz_1e21_V_per_m2": 0.09, "asymmetry": 0.0, "isotope": "51V", "quadrupole_coupling_size_MHz": 0.111, "highest_NQR_line_MHz": 0.024}, "V4": {"Vzz_1e21_V_per_m2": 1.81, "asymmetry": 0.0, "isotope": "51V", "quadrupole_coupling_size_MHz": 2.27, "highest_NQR_line_MHz": 0.487}, "Al1": {"Vzz_1e21_V_per_m2": -3.53, "asymmetry": 0.0, "Vzz_axis": "along c", "isotope": "27Al", "quadrupole_coupling_size_MHz": 12.5, "highest_NQR_line_MHz": 3.76}, "Al2": {"Vzz_1e21_V_per_m2": -3.41, "asymmetry": 0.0, "Vzz_axis": "along c", "isotope": "27Al", "quadrupole_coupling_size_MHz": 12.1, "highest_NQR_line_MHz": 3.63}, "C1": {"Vzz_1e21_V_per_m2": 0.16, "asymmetry": 0.0}, "C2": {"Vzz_1e21_V_per_m2": 0.16, "asymmetry": 0.0}, "N": {"Vzz_1e21_V_per_m2": 0.01}}}, "structure": {"cell": {"a": 2.876, "c": 26.221}, "sites": [["V", "2d", "1/3", "2/3", 0.043], ["V", "2d", "1/3", "2/3", 0.2076], ["V", "2d", "1/3", "2/3", 0.5422], ["V", "2d", "1/3", "2/3", 0.7064], ["Al", "2d", "1/3", "2/3", 0.3759], ["Al", "2d", "1/3", "2/3", 0.8747], ["C", "1a", 0, 0, 0], ["C", "2c", 0, 0, 0.2506], ["N", "1b", 0, 0, 0.5]], "relaxed_in": "r²SCAN", "starting_structure": "a calculated one, made by putting other elements into a structure from the Materials Project or the Crystallography Open Database and relaxing it with the learned potential PET-OMat"}, "ground_state": {"method": "r²SCAN", "program": "dft", "energy_above_hull_meV_per_atom": 10, "magnetic_order": "none"}, "notes_on_the_results": {"notes": ["By Löwdin's projections, Al1's p orbital along the axis of Vzz holds 1.01 electrons, and the two across it 0.71 each on average; Al2's p orbital along the axis of Vzz holds 1.00 electrons, and the two across it 0.71 each on average. These counts move charge from anions to cations, so they compare only between sites with like neighbours, and to about 0.03 electron. In our tests such counts followed large changes of a gradient, but not always those of about 10%.", "At V1, V2, V3, V4, C1, C2 and N, a coarser mesh of k-points may change the gradient by up to a quarter, or by 0.04 × 10²¹ V/m² where it is small.", "At N the asymmetry comes out as 0.00, and 14N's coupling and highest NQR line as 0.0051 and 0.0038 MHz. Only Vzz is given as a value, and it shows only that the gradient is near zero, since in a metal so small a one may be mostly the k-mesh's noise."]}, "run_times": {"this_property": ["r²SCAN single point with electric field gradients, 2 runs (16 atoms): 7 s (578 k-points) and 12 s (1,152 k-points) on 16 vCPUs (AMD EPYC).", "r²SCAN single point (16 atoms, 578 k-points): 10 s on 16 vCPUs (AMD EPYC).", "Together these used 7.7 vCPU-minutes."]}}